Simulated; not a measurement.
{"formula": "ZnCoF6", "space_group": "R-3", "property": "altermagnetism and spin splitting", "method": {"name": "r²SCAN+U (U = 2.3 eV on Co)", "program": "dft", "known_error": "Its classing of a given order agreed with a second analysis for all 137 antiferromagnets in our tests, so it is as sure as the calculated order and structure."}, "notes": ["The remaining notes are on the crystal's structure and ground state.", "In our tests on five chlorides and bromides, the gap in r²SCAN with a U was up to 1.5 eV too narrow. We have tested no fluoride, whose gap may be several eV too narrow.", "r²SCAN+U can choose the wrong magnetic order, or give one to a crystal that really has none."], "values": {"is_altermagnet": false, "largest_spin_moment_within_a_sphere_μB": 0.93}, "structure": {"cell": {"a": 4.887, "c": 13.047}, "sites": [["Zn", "3a", 0, 0, 0], ["Co", "3b", 0, 0, 0.5], ["F", "18f", 0.0201, 0.3097, 0.5787]], "relaxed_in": "r²SCAN+U (U = 2.3 eV on Co)", "starting_structure": "a calculated one from the Materials Project"}, "ground_state": {"method": "r²SCAN+U", "program": "dft", "energy_above_hull_meV_per_atom": 0, "magnetic_order": "antiferromagnetic"}, "notes_on_the_results": {"notes": ["In the calculated order, spins are parallel out to 4.89 Å, and opposed in all of the Co–Co pairs at 5.18 Å and in all at 7.12 Å. The real crystal's pattern can be another.", "It isn't an altermagnet, since a translation takes one spin's atoms to the other's, which makes the two spins' bands the same at every k-point. None of the orders that were searched is one."]}}